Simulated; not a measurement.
{"material": "monolayer MoSi₂N₄ on Ru(10-10)", "family": "contacts to monolayer semiconductors", "design": {"channel": "MoSi2N4", "contact": "Ru", "face": "(10-10)"}, "system": "monolayer MoSi₂N₄ on Ru(10-10)", "channel": "MoSi₂N₄", "contact": "Ru", "contact_structure": "hcp", "contact_face": "(10-10)", "method": "One unstrained sheet on a slab of the contact, relaxed in r²SCAN+rVV10 by our DFT code, with 0.1 eV of Gaussian smearing, from a structure that the learned potential PET-MAD had chosen and relaxed. The free sheet's HSE06 band edges, with spin–orbit shifts from r²SCAN in VASP, are placed by the electrostatic potential at the sheet's innermost atoms. The values are the cells' weighted mean.", "check_against_measurements": {"summary": "Against published spectra of 18 monolayers on clean conductors (such as those of Bruix et al.), hole barriers were 0.20 eV off (root mean square, and 0.64 at worst), and the change from one channel to another 0.13 eV off, while three monolayer transistors' electron barriers (Xing et al. and Liu et al.) were 0.16 to 0.63 eV under the calculated ones. The change from one contact to another is much less sure: in those spectra it was 0.23 eV off, no better than predicting no change (0.20), and in devices, mostly of thicker flakes that were calculated as one sheet, it was 0.34 eV off against 0.42, a gain that rests on one laboratory's series, with only 5 of 14 large calculated changes measured at half their size or more. One more measured contact gave no result, as its relaxation didn't settle. A later comparison, with one spectrum each of MoSSe, WSSe, PtTe₂, phosphorene, arsenene and PbI₂ (such as that of Sakano et al.), was worse: their hole barriers were 0.38 eV off (0.73 for phosphorene), and a change of channel 0.41 eV, against 0.73 for predicting none. Beyond those, only the dichalcogenides of Mo and W, PtSe₂, InSe and GaSe were compared. The other properties, the metallic compounds and most of the other contacts weren't.", "properties": {"electron barrier": {"bar": "missed, with an error of 0.23 eV in a change of contact in spectra, against 0.20 for predicting no change, though it met the bar in devices and, over all the spectra, for a change of channel", "least_change_taken_as_resolved": "0.45 eV"}, "hole barrier": {"bar": "missed, with an error of 0.23 eV in a change of contact in spectra, against 0.20 for predicting no change, though it met the bar in devices and, over all the spectra, for a change of channel", "least_change_taken_as_resolved": "0.45 eV"}}, "failed": {"a barrier's change between two contacts, against spectra": "an error in a change of 0.23 eV, against a bar of 0.40 and 0.20 for predicting no change, though it beat that against devices"}}, "limits": "This is an ideal, clean and static contact to an undoped sheet, unlike a metal that is evaporated straight onto one. The free sheet's edges are moved rigidly, which leaves out the contact's screening of the gap and the mixing of their states. Barriers read from transistors can be far lower. Only pure Fe, Co and Ni have spin, and no charge density wave is looked for, though a contact's free top layer can relax into one. The sheet can shift one thin slab's work function by up to about 0.3 eV.", "definitions": "The electron barrier is the sheet's conduction edge less the Fermi level, and the hole barrier the Fermi level less its valence edge. The spacing is between the two facing planes of atoms. The work of separation parts the two without letting either relax.", "free_sheet": {"structure": "MoSi₂N₄ type (α₁)", "lattice_A": [2.889, 2.889], "ionisation_energy_eV": 5.873, "electron_affinity_eV": 3.496}, "values": {"electron_barrier_eV": 0.162, "hole_barrier_eV": 2.215, "work_function_of_slab_underside_eV": 4.884, "vacuum_level_change_on_adding_sheet_eV": -1.23, "rigid_work_of_separation_J_per_m2": 0.568, "spacing_between_outer_planes_A": 2.734}, "cells": [{"contact_thickness": "8 planes", "contact_strains": [-0.0139, -0.0409], "area_A2": 86.75, "weight": 0.5, "values": {"electron_barrier_eV": 0.1, "hole_barrier_eV": 2.277, "work_function_of_slab_underside_eV": 4.892, "vacuum_level_change_on_adding_sheet_eV": -1.303, "rigid_work_of_separation_J_per_m2": 0.595, "spacing_between_outer_planes_A": 2.651}, "largest_force_eV_per_A": 0.018, "structure_from_learned_potential": {"cell_A": [[-8.668, 0.0, 0.0], [2.889, -10.009, 0.0], [0.0, 0.0, 31.394]], "symbols": ["Mo", "N", "Si", "N", "N", "Si", "N", "Mo", "N", "Si", "N", "N", "Si", "N", "Mo", "N", "Si", "N", "N", "Si", "N", "Mo", "N", "Si", "N", "N", "Si", "N", "Mo", "N", "Si", "N", "N", "Si", "N", "Mo", "N", "Si", "N", "N", "Si", "N", "Mo", "N", "Si", "N", "N", "Si", "N", "Mo", "N", "Si", "N", "N", "Si", "N", "Mo", "N", "Si", "N", "N", "Si", "N", "Mo", "N", "Si", "N", "N", "Si", "N", "Mo", "N", "Si", "N", "N", "Si", "N", "Mo", "N", "Si", "N", "N", "Si", "N", "Ru", "Ru", "Ru", "Ru", "Ru", "Ru", "Ru", "Ru", "Ru", "Ru", "Ru", "Ru", "Ru", "Ru", "Ru", "Ru", "Ru", "Ru", "Ru", "Ru", "Ru", "Ru", "Ru", "Ru", "Ru", "Ru", "Ru", "Ru", "Ru", "Ru", "Ru", "Ru", "Ru", "Ru", "Ru", "Ru", "Ru", "Ru", "Ru", "Ru", "Ru", "Ru", "Ru", "Ru", "Ru", "Ru", "Ru", "Ru", "Ru", "Ru", "Ru", "Ru", "Ru", "Ru", "Ru", "Ru", "Ru", "Ru", "Ru", "Ru", "Ru", "Ru", "Ru", "Ru"], "positions_A": [[-7.067, -15.283, 20.897], [-7.072, -13.613, 22.154], [-7.073, -13.612, 23.89], [-5.628, -14.446, 24.394], [-7.074, -13.625, 19.627], [-7.068, -13.615, 17.911], [-5.615, -14.458, 17.41], [-8.517, -12.78, 20.896], [-8.518, -11.109, 22.154], [-8.518, -11.109, 23.889], [-7.073, -11.943, 24.393], [-8.525, -11.116, 19.637], [-8.509, -11.106, 17.928], [-7.073, -11.949, 17.44], [-9.964, -10.277, 20.894], [-9.962, -8.606, 22.154], [-9.962, -8.607, 23.889], [-8.517, -9.44, 24.393], [-9.964, -8.603, 19.642], [-9.948, -8.602, 17.937], [-8.514, -9.443, 17.44], [-4.18, -15.283, 20.898], [-4.183, -13.61, 22.154], [-4.184, -13.611, 23.89], [-2.738, -14.445, 24.393], [-4.186, -13.607, 19.64], [-4.179, -13.624, 17.935], [-2.743, -14.452, 17.432], [-5.628, -12.78, 20.897], [-5.628, -11.11, 22.153], [-5.628, -11.109, 23.889], [-4.183, -11.942, 24.392], [-5.62, -11.106, 19.631], [-5.628, -11.13, 17.924], [-4.192, -11.966, 17.378], [-7.07, -10.278, 20.894], [-7.07, -8.61, 22.152], [-7.072, -8.608, 23.889], [-5.627, -9.441, 24.392], [-7.055, -8.609, 19.621], [-7.064, -8.627, 17.907], [-5.617, -9.47, 17.353], [-8.511, -7.777, 20.895], [-8.514, -6.108, 22.154], [-8.517, -6.106, 23.89], [-7.072, -6.939, 24.393], [-8.502, -6.116, 19.622], [-8.508, -6.116, 17.906], [-7.049, -6.961, 17.364], [-1.293, -15.276, 20.893], [-1.296, -13.609, 22.152], [-1.295, -13.611, 23.888], [0.15, -14.444, 24.393], [-1.289, -13.596, 19.617], [-1.305, -13.601, 17.903], [0.142, -14.431, 17.365], [-2.738, -12.774, 20.891], [-2.74, -11.108, 22.149], [-2.74, -11.109, 23.886], [-1.295, -11.942, 24.392], [-2.743, -11.109, 19.602], [-2.744, -11.1, 17.883], [-1.288, -11.921, 17.352], [-4.181, -10.277, 20.891], [-4.181, -8.608, 22.15], [-4.183, -8.607, 23.887], [-2.739, -9.441, 24.392], [-4.187, -8.618, 19.614], [-4.173, -8.604, 17.896], [-2.717, -9.421, 17.376], [-5.623, -7.777, 20.894], [-5.625, -6.105, 22.154], [-5.628, -6.105, 23.889], [-4.183, -6.939, 24.393], [-5.633, -6.11, 19.633], [-5.615, -6.109, 17.922], [-4.172, -6.934, 17.428], [-2.739, -7.772, 20.893], [-2.739, -6.103, 22.154], [-2.739, -6.105, 23.889], [-1.294, -6.938, 24.394], [-2.734, -6.088, 19.634], [-2.738, -6.098, 17.928], [-1.296, -6.933, 17.416], [-3.982, -1.292, 14.801], [0.01, 0.048, 14.825], [-3.218, -3.782, 14.78], [0.768, -2.461, 14.811], [-2.512, -6.273, 14.754], [1.433, -4.984, 14.776], [-1.851, -8.793, 14.787], [2.138, -7.474, 14.795], [0.536, -9.386, 14.033], [-4.167, -8.123, 14.013], [-1.608, -1.866, 14.036], [-6.322, -0.624, 14.012], [-0.888, -4.365, 14.014], [-5.586, -3.134, 14.013], [-0.186, -6.887, 14.013], [-4.876, -5.628, 14.013], [-1.445, -10.009, 12.498], [2.528, -8.758, 12.498], [-3.612, -2.502, 12.498], [0.361, -1.251, 12.498], [-2.889, -5.004, 12.498], [1.084, -3.753, 12.498], [-2.167, -7.507, 12.498], [1.806, -6.256, 12.498], [0.181, -8.132, 11.675], [-4.514, -6.881, 11.675], [-1.986, -0.626, 11.675], [-3.792, -9.383, 11.675], [-1.264, -3.128, 11.675], [-5.959, -1.877, 11.675], [-0.542, -5.63, 11.675], [-5.237, -4.379, 11.675], [-1.806, -8.758, 10.093], [2.167, -7.507, 10.093], [-3.973, -1.251, 10.093], [2.889, -10.009, 10.093], [-3.25, -3.753, 10.093], [0.722, -2.502, 10.093], [-2.528, -6.256, 10.093], [1.445, -5.004, 10.093], [-0.181, -6.881, 9.284], [-4.876, -5.63, 9.284], [0.542, -9.383, 9.284], [-4.153, -8.132, 9.284], [-1.625, -1.877, 9.284], [-6.32, -0.626, 9.284], [-0.903, -4.379, 9.284], [-5.598, -3.128, 9.284], [-2.167, -7.507, 7.747], [1.806, -6.256, 7.747], [-1.445, -10.009, 7.747], [2.528, -8.758, 7.747], [-3.612, -2.502, 7.747], [0.361, -1.251, 7.747], [-2.889, -5.004, 7.747], [1.084, -3.753, 7.747], [-0.542, -5.63, 7.0], [-5.237, -4.379, 7.0], [0.181, -8.132, 7.0], [-4.514, -6.881, 7.0], [-1.986, -0.626, 7.0], [-3.792, -9.383, 7.0], [-1.264, -3.128, 7.0], [-5.959, -1.877, 7.0]]}, "structure_after_dft": {"cell_A": [[-8.668, 0.0, 0.0], [2.889, -10.009, 0.0], [0.0, 0.0, 31.394]], "symbols": ["Mo", "N", "Si", "N", "N", "Si", "N", "Mo", "N", "Si", "N", "N", "Si", "N", "Mo", "N", "Si", "N", "N", "Si", "N", "Mo", "N", "Si", "N", "N", "Si", "N", "Mo", "N", "Si", "N", "N", "Si", "N", "Mo", "N", "Si", "N", "N", "Si", "N", "Mo", "N", "Si", "N", "N", "Si", "N", "Mo", "N", "Si", "N", "N", "Si", "N", "Mo", "N", "Si", "N", "N", "Si", "N", "Mo", "N", "Si", "N", "N", "Si", "N", "Mo", "N", "Si", "N", "N", "Si", "N", "Mo", "N", "Si", "N", "N", "Si", "N", "Ru", "Ru", "Ru", "Ru", "Ru", "Ru", "Ru", "Ru", "Ru", "Ru", "Ru", "Ru", "Ru", "Ru", "Ru", "Ru", "Ru", "Ru", "Ru", "Ru", "Ru", "Ru", "Ru", "Ru", "Ru", "Ru", "Ru", "Ru", "Ru", "Ru", "Ru", "Ru", "Ru", "Ru", "Ru", "Ru", "Ru", "Ru", "Ru", "Ru", "Ru", "Ru", "Ru", "Ru", "Ru", "Ru", "Ru", "Ru", "Ru", "Ru", "Ru", "Ru", "Ru", "Ru", "Ru", "Ru", "Ru", "Ru", "Ru", "Ru", "Ru", "Ru", "Ru", "Ru"], "positions_A": [[-7.08, -15.295, 20.912], [-7.083, -13.627, 22.155], [-7.084, -13.626, 23.889], [-5.639, -14.46, 24.384], [-7.085, -13.635, 19.666], [-7.082, -13.626, 17.933], [-5.633, -14.468, 17.456], [-8.528, -12.792, 20.911], [-8.529, -11.123, 22.153], [-8.528, -11.123, 23.887], [-7.084, -11.957, 24.383], [-8.535, -11.128, 19.67], [-8.522, -11.118, 17.94], [-7.088, -11.963, 17.479], [-9.975, -10.288, 20.908], [-9.973, -8.62, 22.153], [-9.973, -8.621, 23.887], [-8.528, -9.455, 24.383], [-9.975, -8.616, 19.672], [-9.964, -8.614, 17.946], [-8.526, -9.453, 17.482], [-4.193, -15.294, 20.913], [-4.194, -13.624, 22.154], [-4.194, -13.626, 23.888], [-2.75, -14.46, 24.384], [-4.198, -13.622, 19.673], [-4.193, -13.633, 17.947], [-2.757, -14.463, 17.472], [-5.64, -12.792, 20.911], [-5.638, -11.123, 22.152], [-5.639, -11.124, 23.886], [-4.194, -11.957, 24.383], [-5.634, -11.12, 19.662], [-5.644, -11.138, 17.931], [-4.203, -11.972, 17.423], [-7.083, -10.29, 20.908], [-7.081, -8.623, 22.153], [-7.083, -8.622, 23.887], [-5.638, -9.456, 24.383], [-7.069, -8.621, 19.658], [-7.08, -8.634, 17.926], [-5.632, -9.474, 17.395], [-8.524, -7.789, 20.909], [-8.526, -6.122, 22.155], [-8.528, -6.12, 23.889], [-7.083, -6.954, 24.385], [-8.518, -6.127, 19.661], [-8.526, -6.126, 17.928], [-7.069, -6.967, 17.412], [-1.307, -15.288, 20.909], [-1.307, -13.622, 22.152], [-1.306, -13.625, 23.887], [0.139, -14.459, 24.384], [-1.302, -13.613, 19.654], [-1.318, -13.614, 17.92], [0.129, -14.444, 17.416], [-2.75, -12.788, 20.906], [-2.751, -11.122, 22.15], [-2.75, -11.123, 23.885], [-1.306, -11.957, 24.382], [-2.752, -11.122, 19.644], [-2.756, -11.114, 17.908], [-1.304, -11.934, 17.4], [-4.193, -10.29, 20.905], [-4.193, -8.623, 22.151], [-4.194, -8.622, 23.886], [-2.749, -9.456, 24.382], [-4.197, -8.629, 19.654], [-4.188, -8.616, 17.92], [-2.736, -9.438, 17.426], [-5.636, -7.788, 20.91], [-5.637, -6.119, 22.155], [-5.638, -6.12, 23.889], [-4.194, -6.954, 24.384], [-5.644, -6.122, 19.67], [-5.63, -6.119, 17.94], [-4.19, -6.948, 17.473], [-2.751, -7.785, 20.908], [-2.751, -6.117, 22.154], [-2.75, -6.119, 23.888], [-1.305, -6.953, 24.384], [-2.748, -6.105, 19.671], [-2.756, -6.11, 17.947], [-1.314, -6.942, 17.457], [-3.986, -1.295, 14.801], [0.01, 0.048, 14.833], [-3.223, -3.787, 14.78], [0.768, -2.462, 14.809], [-2.499, -6.275, 14.75], [1.424, -4.981, 14.768], [-1.854, -8.799, 14.777], [2.134, -7.469, 14.803], [0.541, -9.388, 14.047], [-4.174, -8.121, 14.025], [-1.615, -1.868, 14.046], [-6.328, -0.627, 14.014], [-0.896, -4.363, 14.019], [-5.588, -3.139, 14.021], [-0.178, -6.89, 14.018], [-4.878, -5.631, 14.03], [-1.445, -10.009, 12.499], [2.528, -8.758, 12.499], [-3.612, -2.502, 12.499], [0.361, -1.251, 12.499], [-2.889, -5.004, 12.499], [1.084, -3.753, 12.499], [-2.167, -7.507, 12.499], [1.806, -6.256, 12.499], [0.181, -8.132, 11.691], [-4.514, -6.881, 11.691], [-1.986, -0.626, 11.691], [-3.792, -9.383, 11.691], [-1.264, -3.128, 11.691], [-5.959, -1.877, 11.691], [-0.542, -5.63, 11.691], [-5.237, -4.379, 11.691], [-1.806, -8.758, 10.077], [2.167, -7.507, 10.077], [-3.973, -1.251, 10.077], [2.889, -10.009, 10.077], [-3.25, -3.753, 10.077], [0.722, -2.502, 10.077], [-2.528, -6.256, 10.077], [1.445, -5.004, 10.077], [-0.181, -6.881, 9.275], [-4.876, -5.63, 9.275], [0.542, -9.383, 9.275], [-4.153, -8.132, 9.275], [-1.625, -1.877, 9.275], [-6.32, -0.626, 9.275], [-0.903, -4.379, 9.275], [-5.598, -3.128, 9.275], [-2.167, -7.507, 7.729], [1.806, -6.256, 7.729], [-1.445, -10.009, 7.729], [2.528, -8.758, 7.729], [-3.612, -2.502, 7.729], [0.361, -1.251, 7.729], [-2.889, -5.004, 7.729], [1.084, -3.753, 7.729], [-0.542, -5.63, 6.977], [-5.237, -4.379, 6.977], [0.181, -8.132, 6.977], [-4.514, -6.881, 6.977], [-1.986, -0.626, 6.977], [-3.792, -9.383, 6.977], [-1.264, -3.128, 6.977], [-5.959, -1.877, 6.977]]}}, {"contact_thickness": "10 planes", "contact_strains": [-0.0139, -0.0409], "area_A2": 86.75, "weight": 0.5, "values": {"electron_barrier_eV": 0.224, "hole_barrier_eV": 2.153, "work_function_of_slab_underside_eV": 4.876, "vacuum_level_change_on_adding_sheet_eV": -1.158, "rigid_work_of_separation_J_per_m2": 0.542, "spacing_between_outer_planes_A": 2.817}, "largest_force_eV_per_A": 0.004, "structure_from_learned_potential": {"cell_A": [[-8.668, 0.0, 0.0], [2.889, -10.009, 0.0], [0.0, 0.0, 33.776]], "symbols": ["Mo", "N", "Si", "N", "N", "Si", "N", "Mo", "N", "Si", "N", "N", "Si", "N", "Mo", "N", "Si", "N", "N", "Si", "N", "Mo", "N", "Si", "N", "N", "Si", "N", "Mo", "N", "Si", "N", "N", "Si", "N", "Mo", "N", "Si", "N", "N", "Si", "N", "Mo", "N", "Si", "N", "N", "Si", "N", "Mo", "N", "Si", "N", "N", "Si", "N", "Mo", "N", "Si", "N", "N", "Si", "N", "Mo", "N", "Si", "N", "N", "Si", "N", "Mo", "N", "Si", "N", "N", "Si", "N", "Mo", "N", "Si", "N", "N", "Si", "N", "Ru", "Ru", "Ru", "Ru", "Ru", "Ru", "Ru", "Ru", "Ru", "Ru", "Ru", "Ru", "Ru", "Ru", "Ru", "Ru", "Ru", "Ru", "Ru", "Ru", "Ru", "Ru", "Ru", "Ru", "Ru", "Ru", "Ru", "Ru", "Ru", "Ru", "Ru", "Ru", "Ru", "Ru", "Ru", "Ru", "Ru", "Ru", "Ru", "Ru", "Ru", "Ru", "Ru", "Ru", "Ru", "Ru", "Ru", "Ru", "Ru", "Ru", "Ru", "Ru", "Ru", "Ru", "Ru", "Ru", "Ru", "Ru", "Ru", "Ru", "Ru", "Ru", "Ru", "Ru", "Ru", "Ru", "Ru", "Ru", "Ru", "Ru", "Ru", "Ru", "Ru", "Ru", "Ru", "Ru", "Ru", "Ru", "Ru", "Ru"], "positions_A": [[-11.464, -7.765, 23.276], [-11.464, -6.096, 24.536], [-11.463, -6.097, 26.272], [-10.018, -6.931, 26.776], [-11.46, -6.081, 22.016], [-11.466, -6.091, 20.31], [-10.024, -6.925, 19.795], [-12.908, -5.26, 23.275], [-12.91, -3.593, 24.533], [-12.908, -3.595, 26.27], [-11.463, -4.428, 26.775], [-12.905, -3.581, 21.997], [-12.922, -3.585, 20.283], [-11.474, -4.414, 19.746], [-14.352, -2.758, 23.273], [-14.353, -1.092, 24.531], [-14.352, -1.093, 26.268], [-12.908, -1.926, 26.773], [-14.358, -1.094, 21.984], [-14.357, -1.084, 20.265], [-12.902, -1.905, 19.734], [-8.568, -7.77, 23.278], [-8.571, -6.101, 24.536], [-8.573, -6.098, 26.272], [-7.127, -6.932, 26.776], [-8.561, -6.111, 22.005], [-8.567, -6.109, 20.289], [-7.108, -6.954, 19.75], [-10.014, -5.267, 23.279], [-10.018, -3.597, 24.536], [-10.018, -3.596, 26.272], [-8.573, -4.429, 26.776], [-10.022, -3.609, 22.01], [-10.016, -3.598, 20.294], [-8.565, -4.442, 19.799], [-11.464, -2.764, 23.278], [-11.464, -1.093, 24.536], [-11.463, -1.093, 26.271], [-10.018, -1.927, 26.775], [-11.472, -1.1, 22.02], [-11.456, -1.09, 20.311], [-10.02, -1.933, 19.822], [-12.911, -0.261, 23.276], [-12.908, 1.409, 24.536], [-12.907, 1.409, 26.272], [-11.462, 0.576, 26.775], [-12.91, 1.414, 22.024], [-12.896, 1.415, 20.32], [-11.461, 0.574, 19.823], [-5.681, -7.77, 23.277], [-5.682, -6.098, 24.536], [-5.683, -6.098, 26.272], [-4.238, -6.932, 26.775], [-5.691, -6.102, 22.016], [-5.674, -6.103, 20.305], [-4.232, -6.928, 19.812], [-7.127, -5.267, 23.281], [-7.129, -3.595, 24.537], [-7.129, -3.595, 26.272], [-5.683, -4.429, 26.776], [-7.132, -3.591, 22.023], [-7.128, -3.609, 20.318], [-5.693, -4.438, 19.811], [-8.574, -2.764, 23.28], [-8.574, -1.094, 24.535], [-8.573, -1.094, 26.271], [-7.128, -1.926, 26.774], [-8.566, -1.091, 22.013], [-8.575, -1.115, 20.305], [-7.138, -1.951, 19.757], [-10.016, -0.262, 23.277], [-10.016, 1.406, 24.535], [-10.017, 1.408, 26.271], [-8.572, 0.575, 26.774], [-10.001, 1.406, 22.004], [-10.01, 1.389, 20.291], [-8.563, 0.546, 19.736], [-7.127, -0.261, 23.273], [-7.127, 1.408, 24.533], [-7.128, 1.408, 26.269], [-5.683, 0.575, 26.774], [-7.133, 1.398, 21.997], [-7.119, 1.411, 20.28], [-5.664, 0.594, 19.761], [-3.987, -1.292, 17.185], [0.006, 0.048, 17.205], [-3.22, -3.783, 17.166], [0.766, -2.46, 17.196], [-2.508, -6.273, 17.139], [1.44, -4.983, 17.16], [-1.851, -8.792, 17.167], [2.138, -7.475, 17.174], [0.534, -9.387, 16.413], [-4.167, -8.123, 16.393], [-1.61, -1.867, 16.416], [-6.324, -0.624, 16.392], [-0.887, -4.364, 16.396], [-5.586, -3.134, 16.392], [-0.185, -6.886, 16.392], [-4.874, -5.628, 16.393], [-1.445, -10.009, 14.882], [2.528, -8.758, 14.882], [-3.612, -2.502, 14.882], [0.361, -1.251, 14.882], [-2.889, -5.004, 14.882], [1.084, -3.753, 14.882], [-2.167, -7.507, 14.882], [1.806, -6.256, 14.882], [0.181, -8.132, 14.059], [-4.514, -6.881, 14.059], [-1.986, -0.626, 14.059], [-3.792, -9.383, 14.059], [-1.264, -3.128, 14.059], [-5.959, -1.877, 14.059], [-0.542, -5.63, 14.059], [-5.237, -4.379, 14.059], [-1.806, -8.758, 12.485], [2.167, -7.507, 12.485], [-3.973, -1.251, 12.485], [2.889, -10.009, 12.485], [-3.25, -3.753, 12.485], [0.722, -2.502, 12.485], [-2.528, -6.256, 12.485], [1.445, -5.004, 12.485], [-0.181, -6.881, 11.672], [-4.876, -5.63, 11.672], [0.542, -9.383, 11.672], [-4.153, -8.132, 11.672], [-1.625, -1.877, 11.672], [-6.32, -0.626, 11.672], [-0.903, -4.379, 11.672], [-5.598, -3.128, 11.672], [-2.167, -7.507, 10.095], [1.806, -6.256, 10.095], [-1.445, -10.009, 10.095], [2.528, -8.758, 10.095], [-3.612, -2.502, 10.095], [0.361, -1.251, 10.095], [-2.889, -5.004, 10.095], [1.084, -3.753, 10.095], [-0.542, -5.63, 9.28], [-5.237, -4.379, 9.28], [0.181, -8.132, 9.28], [-4.514, -6.881, 9.28], [-1.986, -0.626, 9.28], [-3.792, -9.383, 9.28], [-1.264, -3.128, 9.28], [-5.959, -1.877, 9.28], [-2.528, -6.256, 7.748], [1.445, -5.004, 7.748], [-1.806, -8.758, 7.748], [2.167, -7.507, 7.748], [-3.973, -1.251, 7.748], [2.889, -10.009, 7.748], [-3.25, -3.753, 7.748], [0.722, -2.502, 7.748], [-0.903, -4.379, 7.0], [-5.598, -3.128, 7.0], [-0.181, -6.881, 7.0], [-4.876, -5.63, 7.0], [0.542, -9.383, 7.0], [-4.153, -8.132, 7.0], [-1.625, -1.877, 7.0], [-6.32, -0.626, 7.0]]}, "structure_after_dft": {"cell_A": [[-8.668, 0.0, 0.0], [2.889, -10.009, 0.0], [0.0, 0.0, 33.776]], "symbols": ["Mo", "N", "Si", "N", "N", "Si", "N", "Mo", "N", "Si", "N", "N", "Si", "N", "Mo", "N", "Si", "N", "N", "Si", "N", "Mo", "N", "Si", "N", "N", "Si", "N", "Mo", "N", "Si", "N", "N", "Si", "N", "Mo", "N", "Si", "N", "N", "Si", "N", "Mo", "N", "Si", "N", "N", "Si", "N", "Mo", "N", "Si", "N", "N", "Si", "N", "Mo", "N", "Si", "N", "N", "Si", "N", "Mo", "N", "Si", "N", "N", "Si", "N", "Mo", "N", "Si", "N", "N", "Si", "N", "Mo", "N", "Si", "N", "N", "Si", "N", "Ru", "Ru", "Ru", "Ru", "Ru", "Ru", "Ru", "Ru", "Ru", "Ru", "Ru", "Ru", "Ru", "Ru", "Ru", "Ru", "Ru", "Ru", "Ru", "Ru", "Ru", "Ru", "Ru", "Ru", "Ru", "Ru", "Ru", "Ru", "Ru", "Ru", "Ru", "Ru", "Ru", "Ru", "Ru", "Ru", "Ru", "Ru", "Ru", "Ru", "Ru", "Ru", "Ru", "Ru", "Ru", "Ru", "Ru", "Ru", "Ru", "Ru", "Ru", "Ru", "Ru", "Ru", "Ru", "Ru", "Ru", "Ru", "Ru", "Ru", "Ru", "Ru", "Ru", "Ru", "Ru", "Ru", "Ru", "Ru", "Ru", "Ru", "Ru", "Ru", "Ru", "Ru", "Ru", "Ru", "Ru", "Ru", "Ru", "Ru"], "positions_A": [[-11.472, -7.778, 23.376], [-11.472, -6.11, 24.621], [-11.471, -6.111, 26.356], [-10.026, -6.945, 26.852], [-11.47, -6.102, 22.134], [-11.475, -6.105, 20.405], [-10.032, -6.939, 19.919], [-12.917, -5.274, 23.376], [-12.917, -3.607, 24.62], [-12.916, -3.609, 26.355], [-11.471, -4.443, 26.852], [-12.914, -3.601, 22.124], [-12.925, -3.601, 20.391], [-11.478, -4.431, 19.891], [-14.361, -2.773, 23.374], [-14.361, -1.106, 24.619], [-14.36, -1.107, 26.354], [-12.916, -1.94, 26.851], [-14.361, -1.107, 22.119], [-14.364, -1.101, 20.383], [-12.914, -1.926, 19.881], [-8.578, -7.781, 23.377], [-8.58, -6.113, 24.622], [-8.581, -6.112, 26.357], [-7.136, -6.946, 26.852], [-8.575, -6.117, 22.13], [-8.58, -6.116, 20.396], [-7.128, -6.955, 19.891], [-10.024, -5.278, 23.378], [-10.026, -3.61, 24.622], [-10.026, -3.609, 26.356], [-8.581, -4.443, 26.852], [-10.028, -3.615, 22.133], [-10.025, -3.609, 20.399], [-8.579, -4.45, 19.921], [-11.471, -2.776, 23.378], [-11.471, -1.106, 24.621], [-11.471, -1.106, 26.355], [-10.026, -1.941, 26.852], [-11.476, -1.11, 22.136], [-11.466, -1.104, 20.405], [-10.028, -1.945, 19.935], [-12.917, -0.273, 23.376], [-12.916, 1.396, 24.621], [-12.915, 1.396, 26.355], [-11.47, 0.562, 26.852], [-12.917, 1.398, 22.138], [-12.911, 1.399, 20.409], [-11.472, 0.562, 19.935], [-5.69, -7.78, 23.376], [-5.691, -6.111, 24.622], [-5.692, -6.111, 26.356], [-4.247, -6.946, 26.852], [-5.696, -6.113, 22.135], [-5.687, -6.112, 20.402], [-4.245, -6.942, 19.927], [-7.136, -5.278, 23.379], [-7.137, -3.608, 24.621], [-7.137, -3.609, 26.356], [-5.692, -4.443, 26.852], [-7.139, -3.607, 22.136], [-7.137, -3.615, 20.405], [-5.697, -4.446, 19.925], [-8.582, -2.775, 23.377], [-8.581, -1.107, 24.62], [-8.581, -1.107, 26.355], [-7.137, -1.941, 26.851], [-8.578, -1.104, 22.129], [-8.584, -1.117, 20.395], [-7.141, -1.952, 19.895], [-10.025, -0.274, 23.375], [-10.024, 1.394, 24.62], [-10.025, 1.395, 26.355], [-8.581, 0.561, 26.851], [-10.017, 1.394, 22.127], [-10.025, 1.387, 20.393], [-8.576, 0.549, 19.874], [-7.136, -0.273, 23.374], [-7.136, 1.394, 24.62], [-7.136, 1.395, 26.354], [-5.692, 0.561, 26.851], [-7.14, 1.391, 22.125], [-7.133, 1.399, 20.389], [-5.685, 0.571, 19.902], [-3.982, -1.281, 17.093], [0.0, 0.032, 17.119], [-3.233, -3.776, 17.077], [0.747, -2.474, 17.113], [-2.516, -6.272, 17.066], [1.442, -4.986, 17.082], [-1.83, -8.784, 17.083], [2.146, -7.482, 17.091], [0.541, -9.384, 16.313], [-4.166, -8.13, 16.303], [-1.617, -1.87, 16.316], [-6.328, -0.627, 16.301], [-0.896, -4.369, 16.301], [-5.593, -3.132, 16.3], [-0.18, -6.882, 16.299], [-4.877, -5.632, 16.303], [-1.445, -10.009, 14.776], [2.528, -8.758, 14.776], [-3.612, -2.502, 14.776], [0.361, -1.251, 14.776], [-2.889, -5.004, 14.776], [1.084, -3.753, 14.776], [-2.167, -7.507, 14.776], [1.806, -6.256, 14.776], [0.181, -8.132, 13.956], [-4.514, -6.881, 13.956], [-1.986, -0.626, 13.956], [-3.792, -9.383, 13.956], [-1.264, -3.128, 13.956], [-5.959, -1.877, 13.956], [-0.542, -5.63, 13.956], [-5.237, -4.379, 13.956], [-1.806, -8.758, 12.391], [2.167, -7.507, 12.391], [-3.973, -1.251, 12.391], [2.889, -10.009, 12.391], [-3.25, -3.753, 12.391], [0.722, -2.502, 12.391], [-2.528, -6.256, 12.391], [1.445, -5.004, 12.391], [-0.181, -6.881, 11.571], [-4.876, -5.63, 11.571], [0.542, -9.383, 11.571], [-4.153, -8.132, 11.571], [-1.625, -1.877, 11.571], [-6.32, -0.626, 11.571], [-0.903, -4.379, 11.571], [-5.598, -3.128, 11.571], [-2.167, -7.507, 10.009], [1.806, -6.256, 10.009], [-1.445, -10.009, 10.009], [2.528, -8.758, 10.009], [-3.612, -2.502, 10.009], [0.361, -1.251, 10.009], [-2.889, -5.004, 10.009], [1.084, -3.753, 10.009], [-0.542, -5.63, 9.188], [-5.237, -4.379, 9.188], [0.181, -8.132, 9.188], [-4.514, -6.881, 9.188], [-1.986, -0.626, 9.188], [-3.792, -9.383, 9.188], [-1.264, -3.128, 9.188], [-5.959, -1.877, 9.188], [-2.528, -6.256, 7.653], [1.445, -5.004, 7.653], [-1.806, -8.758, 7.653], [2.167, -7.507, 7.653], [-3.973, -1.251, 7.653], [2.889, -10.009, 7.653], [-3.25, -3.753, 7.653], [0.722, -2.502, 7.653], [-0.903, -4.379, 6.876], [-5.598, -3.128, 6.876], [-0.181, -6.881, 6.876], [-4.876, -5.63, 6.876], [0.542, -9.383, 6.876], [-4.153, -8.132, 6.876], [-1.625, -1.877, 6.876], [-6.32, -0.626, 6.876]]}}], "notes_on_the_results": {"notes": ["in the slab's own method the sheet's conduction edge lies at +0.09 eV from the Fermi level, so with 0.1 eV of smearing electrons enter that band and hold the Fermi level there; the electron barrier uses HSE06's edge with its spin–orbit shift, which lies at +0.07 eV from that one"]}, "run_times": ["starting structure from the learned potential PET-MAD, 2 runs (148 to 164 atoms): 128 to 188 s each on 16 vCPUs (AMD EPYC).", "r²SCAN+rVV10 relaxation in our DFT code, 2 runs (148 to 164 atoms): 550 to 1,455 s each on 60 vCPUs (Intel Xeon).", "r²SCAN+rVV10 single point in our DFT code, 2 runs (148 to 164 atoms): 329 to 433 s each on 60 vCPUs (Intel Xeon).", "r²SCAN+rVV10 single points on the whole and its two parts in our DFT code, 2 runs (148 to 164 atoms): 175 to 184 s each on 60 vCPUs (AMD EPYC)."]}